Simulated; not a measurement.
{"formula": "W6Fe6C", "space_group": "Fd-3m", "property": "surface energy and work function", "of": {"face": "(1 1 0)", "terminations": ["W2Fe3C, with Fe at 1.27 Å beneath it as cut", "Fe, with 2 W at 0.25 Å beneath it as cut"]}, "method": {"name": "r²SCAN on a slab", "program": "dft", "known_error": "In our r²SCAN tests on four faces of Fe and Ni, work functions were 0.25 to 1.0 eV too low, and Fe's mean surface energy matched measurement; other magnets' are untested."}, "notes": ["The slab was started in the crystal's magnetic order, and no other was tried at the face.", "The surface stress is rough: in our test on one face of a metal, it went from 0.8 to 1.9 N/m with the mesh and the thickness.", "The moments are sizes, for each element's outermost atoms, however deep those lie. Each is within a sphere whose radius is about 0.4 of its atom's shortest bond, so a change in that bond at the face changes the value by that alone.", "The cut breaks 23.3 W–W (2.89 to 3.04 Å), 21.0 W–Fe (2.64 to 2.78 Å), 16.3 Fe–Fe (2.37 to 2.54 Å) and 4.7 W–C (2.15 Å) bonds per nm², for the two new faces together.", "The slab's two sides differ, so its energy and stress are their means, and any pair of numbers is in the order of the terminations.", "The slab is bare and stoichiometric. A learned potential (PET-OMat) chose its cut and starting positions, from which r²SCAN relaxed it, with its middle held. A reconstruction may have been missed, and no other thickness was tried.", "The values leave out spin–orbit coupling.", "The remaining notes are on the crystal's structure and ground state.", "r²SCAN puts the magnetic metals Cr, Fe and Co too low in energy beside many of their compounds, so one that has been made can seem unstable, most of all where that element is among its competing phases.", "r²SCAN can give a metal moments that are too large, or that the real one lacks, and can choose the wrong order."], "structure": {"origin_choice": 2, "cell": {"a": 11.018}, "sites": [["W", "48f", 0.4301, 0.125, 0.125], ["Fe", "16c", 0, 0, 0], ["Fe", "32e", 0.2065, 0.2065, 0.2065], ["C", "8b", 0.375, 0.375, 0.375]], "relaxed_in": "r²SCAN", "starting_structure": "a measured one from the Crystallography Open Database", "slab": {"atoms": 78, "thickness_A": 11.7, "surface_cell": {"a": 7.79, "b": 11.02, "gamma": 90.0}}}, "values": {"mean_surface_energy_J_per_m2": 3.2, "work_function_eV": [4.3, 4.28], "mean_tensile_surface_stress_averaged_over_directions_N_per_m": 2.6, "outer_atoms_move_out_from_slab_middle_A": [{"W": -0.28, "Fe": 0.14, "C": -0.1}, {"Fe": 0.07}], "moment_within_spheres_of_topmost_atoms_μB": [{"Fe": 2.96}, {"Fe": 3.03}], "their_moment_within_spheres_in_the_crystal_μB": [{"Fe": 2.5}, {"Fe": 2.59}]}, "ground_state": {"method": "r²SCAN", "program": "dft", "energy_above_hull_meV_per_atom": 76, "magnetic_order": "ferromagnetic"}, "notes_on_the_results": {"notes": ["Another cut of this face gives 3.23 J/m², as the mean of its two sides."]}, "run_times": {"this_property": ["The learned potential PET-OMat, first guess at the structure, which DFT may not use (26 atoms): 7 s on 4 vCPUs (Intel Xeon).", "The learned potential PET-OMat, screening and relaxations of candidate slabs, 3 runs (at most 96 atoms): from 35 s (1 face) to 66 s (3 faces) on 16 vCPUs, summing to 2.6 min.", "r²SCAN relaxation in a fixed cell, 6 runs (spin-polarised, cell with vacuum): from 1.7 min (52 atoms, 25 k-points, 7 steps) to 6.5 min (78 atoms, 20 k-points, 7 steps) on 16 vCPUs, summing to 23 min.", "r²SCAN single point, 9 runs (spin-polarised): from 81 s (26 atoms, 539 k-points) to 5.5 min (26 atoms, 595 k-points) on 16 vCPUs, summing to 26 min.", "Together these used 14 vCPU-hours.", "These runs were for 6 cuts of its faces together."]}}